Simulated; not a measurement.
{"formula": "SmMn2Si2", "space_group": "I4/mmm", "property": "magnetic moments under pressure", "method": {"name": "r²SCAN, from cells of slightly less and more volume with the shape and atoms relaxed, at 0 K", "program": "our DFT code", "known_error": "In our tests of r²SCAN on three strongly magnetic metals, the net moment's fall with pressure was within 12% of the measured one in two of them, but three times too small in YFe₂, and in 29 crystals whose d ln m/d ln V was 1 or more, another meta-GGA found no magnetic order in half, and typically differed by a factor of two in the rest; none of those tests used our PAW files with 4f in the core."}, "notes": ["r²SCAN can give V, Cr or Mn moments that are too large, or that the real metal lacks, and may then make it far too soft. In one test, on ten metals in which a third or more of the atoms were of those elements and had at least 1 μB, three bulk moduli were 24 to 43% below the measured ones, and the rest within 18%.", "The remaining notes are on the crystal's structure and ground state.", "Sm is calculated as trivalent, with its 4f electrons held in the core, so their moment and levels are left out. Its PAW file is pslibrary's, regenerated with an added f projector that was set by agreement with VASP.", "r²SCAN can give a metal moments that are too large, or that the real one lacks, and can choose the wrong order.", "r²SCAN's large moments on Mn made several metals' volumes over 5% too large in our tests."], "values": {"log_moment_slope_with_log_volume": 0.85, "hydrostatic_bulk_modulus_GPa": 93.6}, "structure": {"cell": {"a": 4.08, "c": 10.419}, "sites": [["Sm", "2a", 0, 0, 0], ["Mn", "4d", 0, 0.5, 0.25], ["Si", "4e", 0, 0, 0.3836]], "relaxed_in": "r²SCAN", "starting_structure": "a calculated one from the Materials Project"}, "ground_state": {"method": "r²SCAN", "program": "our DFT code", "energy_above_hull_meV_per_atom": 0, "magnetic_order_without_4f_moments": "antiferromagnetic"}, "notes_on_the_results": {"notes": ["With 2% less and more volume (steps of 0.02 in ln V), and the shape and atoms relaxed, in the same magnetic order, the pressure changes by +1.95 and −1.79 GPa, which is a bulk modulus of 93.6 GPa. Each 1% of volume changes a by 0.33% and c by 0.34%.", "The integral of the spin density's size, which is 1.57 μB per atom, changes by −1.73% when squeezed and by +1.66% when stretched, so d ln m/d ln V is 0.85."]}, "run_times": {"this_property": ["Our DFT code, r²SCAN relaxation in a fixed cell, 5 runs (5 atoms, 972 k-points, spin-polarised): from 13 s (1 step) to 18 s (3 steps) on 16 vCPUs (AMD EPYC), summing to 72 s."]}}